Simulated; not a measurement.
{"formula": "LiBaPO4", "space_group": "P31c", "property": "electric field gradients and quadrupole couplings", "method": {"name": "r²SCAN", "program": "dft", "known_error": "In our tests on 74 crystals, 83 quadrupole couplings of various elements lay typically 10% from the measured ones, and within 25% four times in five, though small ones can be far off."}, "notes": ["The gradients are for atoms at rest. Vzz is the tensor's principal value of largest size. A coupling is the size of eQVzz/h, for the isotope's tabulated quadrupole moment Q (Stone, IAEA, INDC(NDS)-0833, 2021). A site's number counts its element's sites in the structure's order.", "The remaining notes are on the crystal's structure and ground state.", "The gap in r²SCAN is typically 20 to 30% too narrow, by our tests."], "values": {"sites": {"Li": {"Vzz_1e21_V_per_m2": 0.068, "asymmetry": 0.01, "Vzz_axis": "along c (towards a neighbouring O)", "isotope": "7Li", "quadrupole_coupling_size_MHz": 0.065, "highest_NQR_line_MHz": 0.033}, "Ba": {"Vzz_1e21_V_per_m2": -13.3, "asymmetry": 0.01, "isotope": "137Ba", "quadrupole_coupling_size_MHz": 75.8, "highest_NQR_line_MHz": 37.9}, "P": {"Vzz_1e21_V_per_m2": 0.72, "asymmetry": 0.01}, "O1": {"Vzz_1e21_V_per_m2": 7.32, "asymmetry": 0.0, "isotope": "17O", "quadrupole_coupling_size_MHz": 4.53, "highest_NQR_line_MHz": 1.36}, "O2": {"Vzz_1e21_V_per_m2": 7.91, "asymmetry": 0.08, "isotope": "17O", "quadrupole_coupling_size_MHz": 4.89, "highest_NQR_line_MHz": 1.47}}}, "structure": {"cell": {"a": 5.116, "c": 8.692}, "sites": [["Li", "2b", "1/3", "2/3", 0], ["Ba", "2a", 0, 0, 0.1923], ["P", "2b", "1/3", "2/3", 0.3956], ["O", "2b", "1/3", "2/3", 0.2175], ["O", "6c", 0.0519, 0.3757, 0.4505]], "relaxed_in": "r²SCAN", "starting_structure": "a calculated one from the Open Quantum Materials Database"}, "ground_state": {"method": "r²SCAN", "program": "dft", "energy_above_hull_meV_per_atom": 7, "magnetic_order": "none"}, "notes_on_the_results": {"notes": ["The remaining notes are on the crystal's structure and ground state.", "The crystal's relaxation began in space group Cc with 14 atoms in the primitive cell, and ended within 0.03 Å of the higher symmetry of space group P31c."]}, "run_times": {"this_property": ["r²SCAN single point with electric field gradients (14 atoms, 180 k-points): 18 s on 4 vCPUs (AMD EPYC)."]}}